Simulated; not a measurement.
{"formula": "Y2Pd4P3", "space_group": "I-4m2", "property": "electron–phonon coupling and superconductivity", "method": {"name": "Harmonic phonons and their coupling to the electrons by linear response in r²SCAN, without spin–orbit coupling, and then the isotropic Eliashberg equations, with an assumed μ* of 0.13, the conventional value (arXiv:cond-mat/9604124), which we take at the phonons' root mean square energy", "program": "dft", "known_error": "In our tests on 39 superconductors it gave 0.3 to 5.5 times the measured transition temperature, and typically 1.3 times, on 20 its λ was typically 1.5 times the value inferred from experiment, and a few metals that hardly superconduct, or don't, got transitions of up to 12 K."}, "notes": ["The mesh of phonons stands for a supercell 12 Å wide. The electrons' smearing of 0.4 eV, with which the phonons were calculated, can hide a weak charge-density wave. For the sums over the Fermi surface, the phonons and their coupling were interpolated onto a much denser mesh.", "Our own script gets the gap at 0 K, which is Δ and not 2Δ, from the isotropic transition by Mitrović's fit, the coherence length from that gap, and the penetration depth from λ and the plasma energy, as means over directions for a crystal without defects."], "caution": "Some of these results are doubtful; see the notes after them.", "structure": {"cell": {"a": 4.081, "c": 19.013}, "sites": [["Y", "4e", 0, 0, 0.1279], ["Pd", "4e", 0, 0, 0.3026], ["Pd", "4f", 0, 0.5, 0.0016], ["P", "2c", 0, 0.5, 0.25], ["P", "4e", 0, 0, 0.4245]], "relaxed_in": "r²SCAN", "starting_structure": "a calculated one, made by putting other elements into a structure from the Materials Project or the Crystallography Open Database and relaxing it with the learned potential PET-OMat"}, "values": {"electron_phonon_coupling_lambda": 0.54, "lambda_by_the_element_that_moves": {"Y": 0.12, "Pd": 0.33, "P": 0.08}, "three_lowest_branches_share_of_lambda_percent": 48, "most_strongly_coupled_share_of_the_zone_that_gives_half_of_lambda_percent": 29, "superconducting_temperature_K": 0.95, "superconducting_temperature_at_other_mu_star_K": {"0.10": 1.5, "0.16": 0.54}, "superconducting_temperature_anisotropic_K": 1.3, "superconducting_temperature_by_mcmillans_formula_K": 1.2, "superconducting_temperature_by_allen_and_dynes_formula_K": 1.2, "superconducting_gap_meV": 0.14, "gap_spread_percent": 100, "london_penetration_depth_nm": 85, "coherence_length_nm": 460, "sommerfeld_coefficient_with_phonon_enhancement_mJ_per_K2_per_mol_of_formula_units": 7.7, "states_of_both_spins_at_fermi_level_per_eV_per_atom": 0.23, "plasma_energy_eV": 2.9, "root_mean_square_fermi_speed_1e6_m_per_s": 0.49, "coupling_weighted_logarithmic_mean_phonon_energy_meV": 9.8, "coupling_weighted_root_mean_square_phonon_energy_meV": 16, "lambda_times_mean_square_phonon_energy_meV2": 140, "phonon_energy_below_which_half_of_lambda_lies_meV": 9.4, "highest_phonon_energy_meV": 51}, "ground_state": {"method": "r²SCAN", "program": "dft", "energy_above_hull_meV_per_atom": 12, "magnetic_order": "none"}, "notes_on_the_results": {"notes": ["The density of states is averaged over much less than 0.1 eV, and a mean over that range differs from it.", "The anisotropic transition temperature is from equations that let the gap vary over the Fermi surface, and follow the density of states away from the Fermi level. At a quarter of that temperature, the middle 90% of the states at the Fermi level have gaps of 0.09 to 0.27 meV, a spread of 101% of their mean.", "With an eighth of the points on the mesh for the Fermi surface, λ comes out within 1%, and the transition within 0.1 K. The density of states on the mesh for the Fermi surface is 7% above the converged one, so λ is probably about as much too high. The figure that is given for the states at the Fermi level is the converged one, and not the mesh's. There were 2 runs, in which the phonons' mesh, the k-points and the Fermi surface's mesh stood for supercells of the following widths. At 12, 37 and 98 Å, the Fermi surface wasn't well resolved, and λ was 0.54. The run at 12, 37 and 147 Å gave this result. The phonons' own mesh wasn't refined. The phonons were calculated directly at none of the wavevectors that would double the primitive cell, so an instability there could be missed."]}, "run_times": {"this_property": ["r²SCAN single point, 2 runs (9 atoms): 7 s (64 k-points) and 16 s (576 k-points) on 4 vCPUs (Intel Xeon 6975P-C).", "r²SCAN relaxation (9 atoms, 243 k-points, 2 steps): 7 s on 4 vCPUs (AMD EPYC 9R45).", "r²SCAN DFPT electron–phonon coupling with its ground state, Boltzmann resistivity and Eliashberg equations, 2 runs (9 atoms, 243 k-points, 9-point q-mesh): 20 min (4,608-point fine k- and q-mesh) and 22 min (15,552-point fine k- and q-mesh) on 60 vCPUs (Intel Xeon).", "Together these used 42 vCPU-hours."]}}